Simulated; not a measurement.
{"film": "amorphous In–Ga–Zn oxide (In:Ga:Zn = 1:3:2)", "defect": "one H in an oxygen vacancy", "method": "Plane-wave PAW DFT in VASP 6.6.1, with the potentials In_d, Ga_d_GW, Zn, O and H, at 450 eV, in a periodic amorphous cell of about 72 metal atoms, made self-consistent at the one k-point (¼, ¼, ¼). Each run begins with a rough one in PBEsol, which in a charged cell gives a BRMIX warning, as it starts from neutral atoms. Every run is a single point at a structure that r²SCAN relaxed in our DFT code, in a cell that a learned potential had quenched. A defect's structure is a minimum from a search about one site. It needn't be the lowest there, nor its charge the stable one. The cell has one defect for about 100 O, and a uniform background cancels any charge. Its O are matched to the perfect film's by the least movement, which also names any vacant site, and a distance from the defect is from the nearest of that site and its H. r²SCAN and LAK are meta-GGAs, and HSE06 is a screened hybrid. A quadrupole coupling, as NMR sees it, is C_Q = eQV_zz/h, where V_zz is the largest principal value in size of the electric field gradient at the nucleus, with the atoms at rest and no spin. η is that tensor's asymmetry, from 0 to 1, and near 1 the sign of C_Q means little. Q is 2.85783 for ²H, −25.58 for ¹⁷O, 772 for ¹¹⁵In, 107 for ⁷¹Ga and 122 for ⁶⁷Zn, in mb (Pyykkö, Mol. Phys. 116, 1328, 2018), the last good to 8%. The cores are frozen, so their polarisation is left out. The atoms described are any H, any hydroxyl's O, the nearest metal to any H on metal and, where electrons are trapped, the nearby metal or pair of metals whose spheres gain most s electrons in r²SCAN. Beside an H, those must also match the metals that hold the electrons in our DFT code. If that leaves no O or no metal, the most changed one is added, which is that within 4 Å whose 1s level the defect moves most, up or down. In, Ga and Zn count as bonded to O within 2.65, 2.35 and 2.5 Å, and to H within 2.45, 2.2 and 2.25, and H to O within 1.3.", "film's_making": "The film is modelled by 8 cubic, periodic and stoichiometric cells of 168 atoms, with no surface and no hydrogen of their own. A learned potential cooled each from a melt, at 10 K/ps from 1,900 to 700 K, at no pressure. r²SCAN relaxed the cells to zero pressure, though a cube keeps a shear stress of about 1 GPa, and aged them: it put a vacancy (neutral, and +2) or a proton at each O, or a hydride beside each metal atom, relaxed, undid that and relaxed again, and kept any form that was over 0.04 eV lower with no O–O or metal–metal bond. A wider search can still find lower ones. A sputtered or ALD film isn't made so, and its structure may differ.", "known_errors": "Against PySCF's r²SCAN with all electrons in 11 small molecules, the gradients at In, Ga and Zn were on average 10 to 12% too small with the usual potentials, and 2 to 4% with semicore ones, which free the next s and p shells. With either they were about 4% too small at O, and 3% too large at H. In four cells of amorphous InGaZnO₄, semicore potentials raised In's by 10%, Ga's by 9% and Zn's by 4%. No value here is corrected for that. In five defects' cells with the usual potentials, a cutoff of 600 eV or four k-points moved an element's in r²SCAN by under 1% on average. No larger cell was tried, and no second code has repeated a film.", "lab_check": "Against seven measured couplings of Zn, Ga and O in crystalline oxides and hydroxides, r²SCAN's median miss was 20%, which misses our bar of 15%, LAK's 20% and HSE06's 18%. r²SCAN's were 20 to 26% too small at three Ga, 43% at the one Zn, and up to 17% too large at three O. With semicore potentials, which we tried afterwards, its median miss was 18%. We found none at In or H, or in a film.", "series": "Quadrupole couplings: single H atoms in oxygen vacancies in amorphous In–Ga–Zn oxide (In:Ga:Zn = 1:3:2)", "cell": {"name": "cell 8, site 108", "atoms_with_no_defect": "In12 Ga36 Zn24 O96", "side_Å": 12.84, "film's_density_g/cm³": 5.48}, "charge": "+1", "hydrogen_is": "H on metal", "metals_about_the_vacant_site_in_the_perfect_film": "GaZn3", "atoms_within_4_Å_of_the_defect_or_described_below,_by_their_numbers_in_this_cell,_xyz_in_Å": "the vacant site: 0.18 -0.19 -0.14; H 167: 0.00 0.00 0.00; Zn 60: -0.60 0.39 1.46; Zn 71: -0.43 1.35 -1.00; Ga 28: 2.10 -0.36 1.22; O 155: 2.49 -1.58 -0.30; O 104: 1.06 0.52 2.47; O 149: -2.29 1.60 -0.52; O 99: -0.21 0.73 -2.82; O 160: -1.80 -1.54 -1.87; Zn 59: -0.22 -2.49 -1.98; O 121: 1.35 -2.02 1.89; O 117: 0.49 2.96 -0.25; O 131: 2.91 1.15 0.31; O 151: -1.62 -1.11 2.48; Ga 34: 1.67 -3.21 0.46; O 125: -1.67 1.65 2.60; O 72: 0.18 -3.73 -0.51; Ga 17: 2.30 2.81 -0.40; O 154: 1.35 -2.15 -3.00; Ga 19: -0.03 -2.01 3.07; Zn 51: -2.79 2.53 1.09; Zn 65: -1.76 -0.47 -3.53", "nuclei": [{"nucleus": "²H of atom 167", "is": "an H on metal", "neighbours_(and_how_many_O_each_metal_has)": "Zn at 1.63 Å (3 O), Zn at 1.73 Å (3 O); nearest O at 2.74 and 2.84 Å", "C_Q_MHz": {"r²SCAN": 0.043, "LAK": 0.044, "HSE06": 0.044}, "η": {"r²SCAN": 0.97, "LAK": 0.98, "HSE06": 0.98}}, {"nucleus": "¹⁷O of atom 125", "is": "the most changed O within 4 Å", "neighbours_(and_how_many_O_each_metal_has)": "Ga at 1.92 Å (4 O), Ga at 1.94 Å (4 O), Zn at 2.01 Å (3 O), Zn at 2.07 Å (4 O)", "from_the_defect_Å": 3.51, "in_the_perfect_film": "Ga at 1.84 Å (4 O), Ga at 1.87 Å (4 O), Zn at 1.94 Å (4 O)", "moved_from_there_Å": 0.19, "in_the_perfect_film_in_r²SCAN": {"C_Q_MHz": 5.99, "η": 0.4}, "C_Q_MHz": {"r²SCAN": 2.62, "LAK": 2.46, "HSE06": 2.71}, "η": {"r²SCAN": 0.69, "LAK": 0.73, "HSE06": 0.67}}, {"nucleus": "⁶⁷Zn of atom 60", "is": "the nearest metal to an H on metal", "neighbours": "O at 1.95, 2.01 and 2.08 Å; H at 1.63 Å; nearest metal Zn at 2.64 Å", "from_the_defect_Å": 1.63, "in_the_perfect_film": "O at 1.99, 2.00, 2.04 and 2.14 Å; nearest metal Zn at 2.76 Å", "moved_from_there_Å": 1.76, "in_the_perfect_film_in_r²SCAN": {"C_Q_MHz": 14.5, "η": 0.72}, "C_Q_MHz": {"r²SCAN": 22.0, "LAK": 22.4, "HSE06": 22.7}, "η": {"r²SCAN": 0.86, "LAK": 0.87, "HSE06": 0.89}}], "other_atoms_within_4_Å": {"columns": "the atom (and its neighbours), its distance from the defect in Å, C_Q in MHz in the perfect film in r²SCAN, the same here in r²SCAN, LAK and HSE06, and η here in r²SCAN", "rows": ["Zn 71 (3 O and 1 H, was 4 O) 1.73 -18.1 -11.9 -12.2 -12.3 0.89", "Ga 28 (5 O) 2.36 11.0 27.7 28.0 28.6 0.38", "O 155 (InGa2Zn) 2.69 2.29 2.96 2.78 3.01 0.95", "O 104 (GaZn2, was Ga2Zn) 2.74 3.57 4.45 4.14 4.65 0.11", "O 149 (GaZn2, was GaZn3) 2.84 -2.87 5.32 4.91 5.50 0.44", "O 99 (InZn3) 2.86 -2.66 3.02 2.92 3.11 0.63", "O 160 (GaZn2, was GaZn3) 2.96 3.67 4.42 4.09 4.53 0.83", "Zn 59 (4 O) 2.97 -16.6 35.9 36.5 36.6 0.69", "O 121 (Ga3) 2.97 -3.53 -3.86 -3.62 -4.02 0.87", "O 117 (Ga2Zn) 3.01 5.98 6.09 5.72 6.27 0.41", "O 131 (Ga3Zn) 3.07 2.85 2.35 2.24 2.44 0.57", "O 151 (Ga2Zn2) 3.16 2.49 -2.62 -2.50 -2.74 0.45", "Ga 34 (5 O) 3.41 6.5 -8.6 -8.7 -9.1 0.84", "O 72 (Ga2Zn) 3.56 -4.24 -4.26 -4.08 -4.42 0.74", "Ga 17 (4 O) 3.66 -17.7 -19.7 -19.7 -20.6 0.83", "O 154 (InGaZn2) 3.66 2.61 1.45 1.49 1.39 0.46", "Ga 19 (4 O) 3.67 -22.3 -20.7 -20.7 -21.4 0.89", "Zn 51 (4 O) 3.92 6.9 -12.6 -12.8 -13.2 0.59", "Zn 65 (4 O) 3.92 -25.0 -19.7 19.9 -20.5 0.99"]}, "run_times": ["r²SCAN ground state, with core levels and field gradients, in VASP, 2 runs (168 atoms): 898 to 933 s each on 16 vCPUs (Intel Xeon).", "LAK ground state, with core levels and field gradients, in VASP (168 atoms): 892 s on 16 vCPUs (Intel Xeon).", "HSE06 ground state, with core levels and field gradients, in VASP (168 atoms): 3,914 s on 16 vCPUs (AMD EPYC)."]}